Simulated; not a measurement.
{"formula": "V(SO4)2", "space_group": "C2/m", "property": "orbital make-up of the electronic states", "method": {"name": "r²SCAN+U+rVV10 (U = 1 eV on V), with Löwdin's projections of the states", "program": "our DFT code", "known_error": "In our tests on eleven compounds of Cr to Ni, VASP's U, which acts on other orbitals than our DFT code's, gave the d states 1 to 9 points more of the valence edge, in one made the lowest empty state another band's, and moved the d states' centre up by up to 0.4 eV and the anion's p down by up to 0.6 in the five where those were compared, while another choice of orbitals often changes a share by 10 to 60% of itself."}, "notes": ["Our DFT code projects the states on free atoms' orbitals, made orthogonal by Löwdin's method, and our own script averages over energy, so counts and shares are approximate.", "A shell's centre is the mean energy of the middle 80% of its filled states, over all its element's atoms, and its marks are the means around their 10% and 90% points. Its count includes its share of the bonds, so a formally empty shell has one too.", "What a shell has below the lowest energy that is counted, as in the 2s bands of N, O and F, is left out, so its count can be short.", "Energies are from the valence-band top, and states are counted down to −12 eV. A shell may have gaps between its marks, so its centre is a mean and needn't be a level. Weight in a distant band can pull a mark far out, and the centre too.", "The U lowers the filled states of the shell that it acts on and raises the empty ones, so these figures depend on its size.", "The shares of the highest filled and the lowest empty state are means over any states that are degenerate with them. Those within 0.3 eV can differ, since a flatter band nearby can outweigh that state.", "The rest of the states lies in shells that aren't named, such as most elements' outer s, or in no orbital, as between the atoms. Most metals' empty p shells aren't projected on, so their neighbours' counts and shares take in part of that weight.", "The remaining notes are on the crystal's structure and ground state.", "r²SCAN+U+rVV10 can choose the wrong magnetic order, or give one to a crystal that really has none.", "A U can give moments to a compound with one d electron that really has none, as it does the metal SrVO₃, and VO₂, whose ions really pair."], "caution": "The crystal's structure or ground state is in some doubt; see the notes after the results.", "values": {"filled_shells": {"V 3d": {"electrons_per_atom": 2.9, "centre_eV": -2.55, "lower_mark_eV": -7.1, "upper_mark_eV": 0.0}, "S 3p": {"electrons_per_atom": 1.2, "centre_eV": -6.07, "lower_mark_eV": -7.3, "upper_mark_eV": -2.9}, "O 2p": {"electrons_per_atom": 4.8, "centre_eV": -2.9, "lower_mark_eV": -7.0, "upper_mark_eV": -0.4}}, "shares_within_0.3_eV_of_the_valence_band_top_percent": {"O 2p": 74, "V 3d": 24, "the rest": 2}, "shares_within_0.3_eV_of_the_conduction_band_bottom_percent": {"V 3d": 79, "O 2p": 17, "S 3p": 2, "the rest": 2}, "shares_of_the_highest_filled_state_percent": {"V 3d": 75, "O 2p": 21, "S 3p": 1, "the rest": 3}, "shares_of_the_lowest_empty_state_percent": {"V 3d": 82, "O 2p": 13, "S 3p": 2, "the rest": 2}, "other_spins_edge_below_the_valence_band_top_eV": 0.16, "other_spins_edge_above_the_conduction_band_bottom_eV": 0.98, "top_and_bottom_have_opposite_spins": false}, "structure": {"cell": {"a": 9.191, "b": 6.614, "c": 4.558, "beta": 99.3}, "sites": [["V", "2a", 0, 0, 0], ["S", "4i", 0.1989, 0, 0.6601], ["O", "4i", 0.1552, 0, 0.3265], ["O", "4i", 0.3542, 0, 0.7375], ["O", "8j", 0.1191, 0.1747, 0.7811]], "relaxed_in": "r²SCAN+U+rVV10 (U = 1 eV on V)", "starting_structure": "a calculated one from the Alexandria database"}, "ground_state": {"method": "r²SCAN+U+rVV10", "program": "our DFT code", "energy_above_hull_meV_per_atom": 70, "magnetic_order": "ferromagnetic", "kind_of_order_is_decided_in_this_method": false}, "notes_on_the_results": {"notes": ["The remaining notes are on the crystal's structure and ground state.", "The crystal lies 70 meV per atom above another structure of this formula, one from the Materials Project in space group Pbca.", "The magnetic order is undecided, since the lowest states are too close to rank with confidence.", "The gap depends on the order: in r²SCAN+U+rVV10 and on the same k-points, another state, with opposed spins and no net moment, has a gap that is 0.22 eV wider.", "The electrons with a U may settle in several states, and this is the lowest that a search found in this cell."]}, "run_times": {"this_property": ["Our DFT code, r²SCAN+U+rVV10 single point with density of states (11 atoms, 150 k-points, 1,573-point k-mesh for the density of states, spin-polarised): 38 s on 16 vCPUs (AMD EPYC)."]}}